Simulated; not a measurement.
{"formula": "Mg8Mn3O11", "space_group": "R-3m", "property": "magnetic ordering temperature, exchange couplings and magnons", "method": {"name": "r²SCAN linear response, with a classical Monte Carlo", "program": "The DFT code and UppASD 6.0.2"}, "notes": ["These values belong to the calculated collinear order, which may well not be the real one, and another order would have others.", "The spins are turned slightly, with all the electrons free to relax, and the energy is mapped on E = −Σ J e·e over pairs of unit vectors, so a positive J favours parallel spins.", "The response leaves out the U with which the crystal was relaxed.", "The model leaves out anisotropy, which can hold a collinear order against a small gain.", "The Curie–Weiss temperature is much rougher than an ordering temperature, and can have the wrong sign where couplings compete.", "A coupling's neighbours are the number of such pairs that an atom of its first site has, on average.", "With the same couplings, quantum spins S would have mean-field and Curie–Weiss temperatures (S + 1)/S times as large as these classical ones.", "An element's sites are numbered as they come in the structure.", "The remaining notes are on the crystal's structure and ground state.", "A non-collinear magnetic order, of which none was calculated, may be lower.", "In our tests on oxides of divalent Mn or Ni, the gap in r²SCAN with a U was mostly too narrow, by up to 1.8 eV.", "r²SCAN+U can choose the wrong magnetic order, or give one to a crystal that really has none."], "caution": "Some of these results are doubtful; see the notes after them.", "structure": {"cell": {"a": 3.013, "c": 81.915}, "sites": [["Mg", "6c", 0, 0, 0.1814], ["Mg", "6c", 0, 0, 0.2728], ["Mg", "6c", 0, 0, 0.3643], ["Mg", "6c", 0, 0, 0.4557], ["Mn", "3a", 0, 0, 0], ["Mn", "6c", 0, 0, 0.0914], ["O", "3b", 0, 0, 0.5], ["O", "6c", 0, 0, 0.0457], ["O", "6c", 0, 0, 0.1372], ["O", "6c", 0, 0, 0.2254], ["O", "6c", 0, 0, 0.3168], ["O", "6c", 0, 0, 0.4083]], "relaxed_in": "r²SCAN+U (U = 1.7 eV on Mn)", "starting_structure": "a calculated one from the Materials Project"}, "values": {"neel_temperature_K": null, "mean_field_temperature_K": null, "curie_weiss_temperature_K": -362, "model_keeps_the_order": false, "magnon_bandwidth_meV": null, "mean_spins_with_what_they_induce_μB": {"Mn1": 4.97, "Mn2": 4.97}, "chief_couplings": [{"pair": "Mn1–Mn1", "distance_Å": 3.01, "neighbours": 6, "spins": "67% opposed", "J_meV": -15.7}, {"pair": "Mn2–Mn2", "distance_Å": 3.01, "neighbours": 6, "spins": "67% opposed", "J_meV": -15.7}, {"pair": "Mn2–Mn2", "distance_Å": 6.03, "neighbours": 2, "spins": "parallel", "J_meV": 0.09}, {"pair": "Mn2–Mn2", "distance_Å": 6.03, "neighbours": 4, "spins": "parallel", "J_meV": 0.05}, {"pair": "Mn1–Mn2", "distance_Å": 9.13, "neighbours": 12, "spins": "33% opposed", "J_meV": -0.01}]}, "ground_state": {"method": "r²SCAN+U", "program": "dft", "energy_above_hull_meV_per_atom": 14, "magnetic_order": "antiferromagnetic"}, "notes_on_the_results": {"notes": ["In this calculation it is an insulator.", "All of one atom's couplings add up to: Mn1 +25.5, Mn2 +25.4 meV. In such a sum each counts as positive where it favours this order. The model fades them out between 7 and 14 Å, and each sum is of the faded ones, though the chief couplings are given whole. Pairs that the crystal's symmetry relates have different couplings in this order, which no Heisenberg model on a rigid lattice would give. The couplings are therefore averaged, and then add up to: Mn1 +31.7, Mn2 +31.7 meV. In the model, parallel spins lie 63 meV per spin above this order, with the structure held.", "Cooled in UppASD, the model ends in a spiral or canted state, 7.6 meV per spin below this order. That gain is 32.5% of the cooled state's energy. In that state the Mn2–Mn2 pairs at 3.01 Å that are parallel in this order have a mean cosine of −0.50, and the Mn2–Mn2 pairs at 3.01 Å that are opposed in this order have a mean cosine of −0.50. That is for the averaged couplings. With those that were calculated, a small turn lowers this order's energy markedly, so a canted state or another order may lie lower.", "In a classical Monte Carlo (UppASD) the cooled state orders at 57 K, against 182 K in mean field. Since that state isn't the collinear order that was calculated, neither of its temperatures is given as a value. Couplings from small turns may not hold so far from the calculated order, so they suggest only that turning some spins would lower it. In one direction its order has next to no stiffness, since its layers or chains are hardly coupled or since couplings cancel, and a lone layer or chain of such spins never quite orders. So the Monte Carlo's figure is only an estimate: the temperature at which the order spreads across the finite sample that was simulated, or across one of its layers. Whether and where the real crystal orders would depend on its anisotropy and on quantum fluctuations, which are left out.", "The response is on a k-mesh of 100 points, with a smearing of 0.05 eV.", "For Cr, Mn, Fe and Ni, r²SCAN's couplings are usually too strong (judging by Alaei et al., arXiv:2504.15764). Classical spins order too low, which partly hides that in the temperature."]}, "run_times": {"this_property": ["r²SCAN single point (44 atoms, 75 k-points, spin-polarised, light settings): 15 s on 16 vCPUs (AMD EPYC).", "r²SCAN single point with exchange couplings (44 atoms, 100 k-points, spin-polarised): 9.4 min on 16 vCPUs (Intel Xeon).", "UppASD, classical Heisenberg Monte Carlo temperature scan with the model's ground state (6 spins and 508 couplings per cell, supercells of some thousands of spins): 3.9 min on 2 vCPUs (AMD EPYC).", "Together these used 2.7 vCPU-hours."]}}